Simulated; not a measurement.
{"formula": "Rb2Po", "space_group": "Fm-3m", "property": "spin–orbit splittings at the band edges", "method": {"name": "r²SCAN with spin–orbit coupling", "program": "dft", "known_error": "In our tests on 11 semiconductors with no atom heavier than tellurium, r²SCAN's split-off energies were typically 5% under the measured ones (in Carrier and Wei, arXiv:cond-mat/0403409), while its gaps are usually too narrow, and its spin splittings have had only one test against measurement (Sakano et al., arXiv:1205.3005)."}, "notes": ["The bands, and so the gap, were made self-consistent with spin–orbit coupling, with no atom moved.", "The crystal has an inversion, which with time reversal keeps every level twofold, so no band's spins are split.", "The remaining notes are on the crystal's structure and ground state.", "Nearly all the compounds of Po from which the hull is built are copies of like elements' compounds, so a missing competing phase is likelier than usual.", "Without spin–orbit coupling, the gap in r²SCAN+rVV10 of a compound of Pb, Bi or Po can be far wider than the real one, as it is in PbTe and Bi₂Te₃.", "With spin–orbit coupling a gap in r²SCAN+rVV10 is usually too narrow, so it needn't be nearer the real one than the gap without."], "caution": "The crystal's structure or ground state is in some doubt; see the notes after the results.", "values": {"r²SCAN_gap_without_the_coupling_eV": 1.89, "r²SCAN_gap_with_the_coupling_eV": 1.34, "valence_top_at": "X", "conduction_bottom_at": "Γ", "valence_spin_splitting_meV": 0, "valence_spin_splitting_coefficient_α_eV_Å": 0, "conduction_spin_splitting_meV": 0, "conduction_spin_splitting_coefficient_α_eV_Å": 0}, "structure": {"cell": {"a": 8.652}, "sites": [["Rb", "8c", 0.25, 0.25, 0.25], ["Po", "4a", 0, 0, 0]], "relaxed_in": "r²SCAN+rVV10", "starting_structure": "a guess, made by putting other elements into another crystal's structure, with its cell estimated from like compounds, by learned potentials and a fit to DFT's volumes"}, "ground_state": {"method": "r²SCAN+rVV10", "program": "dft", "energy_above_hull_meV_per_atom": 9, "magnetic_order": "none"}, "notes_on_the_results": {"notes": ["Without the coupling, the valence edge at X has three levels within 757 meV. With it, the second pair of levels there lies 535 meV lower than the first, and the third 2.21 eV lower. The closest fit to one threefold level has a split-off energy of 1.83 eV. That doesn't count as a value, since levels so far apart may be unrelated, and fit by chance.", "Without the coupling, the conduction edge isn't a threefold level that lies clear of the other bands, so it gets no split-off energy.", "The remaining notes are on the crystal's structure and ground state.", "The crystal lies 9 meV per atom above another structure of this formula, one built by analogy with a form of Rb₂Te, in space group Pnma."]}, "run_times": {"this_property": ["r²SCAN single point, 2 runs (3 atoms): 3 s (4×4×4 k-mesh) and 3 s (6×6×6 k-mesh) on 4 vCPUs (AMD EPYC).", "r²SCAN single point with band energies, 2 runs (3 atoms, 4×4×4 k-mesh): 3 s (bands at 12 k-points) and 5 s (bands at 32 k-points) on 4 vCPUs (AMD EPYC).", "r²SCAN+SOC single point with band energies (3 atoms, 4×4×4 k-mesh, with a search for the band edges over many further k-points): 11 s on 16 vCPUs (AMD EPYC).", "Together these used 3.9 vCPU-minutes."]}}